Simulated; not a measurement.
{"material": "amorphous TiZrO₄ on InAlAs₂", "family": "amorphous insulators on silicon, germanium and other cubic channels", "design": {"channel": "InAlAs2", "host": "Ti", "guest": "Zr", "share": 0.5, "nitrogen": 0}, "what": "one cell of amorphous TiZrO₄", "formula": "Ti17Zr17O68", "method": "Quenched from the melt with the learned potential PET-MAD, which also gave the vibrations, and relaxed with its cell in r²SCAN (our DFT code). The gap with vibrations is from one snapshot, so its difference from the gap at rest is noisy. A gap is at Γ. It passes over one filled level for every 20 anions, and up to as many empty ones that are spread over fewer than ten atoms. The optical permittivity is from r²SCAN in VASP.", "check_against_measurements": {"summary": "This method failed its check, against internal photoemission from one group on 12 channels and photoemission from seven groups on silicon. Between channels, a change in the insulator's conduction edge over the channel's valence edge was 0.68 eV off (root mean square), where 0.5 was allowed and predicting no change gives 0.70. A change of insulator was 0.69 eV off for electrons, against 0.64, and 0.87 for holes, against 0.92. Without silica, both were about twice as far off as predicting no change. Against internal photoemission, the conduction edges of insulators other than silica lay 0.5 eV too low on silicon, on average, and 0.5 eV too high on germanium. Barriers for holes were 0.7 eV too high on average, and Al₂O₃'s and HfO₂'s on silicon 0.9 to 2.3 eV too high. Nine of the alloy channels weren't compared, SiGe among them. The channel's gap, which the barrier for electrons subtracts, is unchecked, as are the density, the permittivity and the bonds.", "properties": {}}, "caveats": ["By our own rule, a cell is partly crystallised if its cations' strongest Bragg peak is over half a perfect crystal's. Glassy ones have 0.15 to 0.4 of it, and some lie between.", "The hybrid's gaps of these glasses can miss those of real films by about 2 eV either way. Silica's is 9.9 eV against a measured 8.9 (Afanas'ev and Stesmans, 2000)."], "quench_ps": 14.4, "partly_crystallised": false, "density_g_cm3": 4.299, "optical_permittivity_zz": 4.51, "gap_ev": {"r2scan": 3.381, "hse06": 4.595, "dielectric_dependent_pbe0": 5.087, "dielectric_dependent_pbe0_with_vibrations": 4.92}, "cations": {"Ti": {"anions_around": 5.118, "median_bond_angstrom": 1.901}, "Zr": {"anions_around": 6.588, "median_bond_angstrom": 2.142}}, "largest_force_left_ev_angstrom": 0.023, "structure_from_learned_potential": {"lattice_angstrom": [[11.007, 0.0, 0.0], [0.0, 11.007, 0.0], [0.0, 0.0, 11.007]], "sites_fractional": [["Ti", 0.0101, 0.3567, 0.3733], ["O", 0.2604, 0.0022, 0.1707], ["Zr", 0.3769, 0.8155, 0.8656], ["O", 0.3852, 0.6319, 0.937], ["Zr", 0.0855, 0.8318, 0.8848], ["O", 0.6767, 0.5801, 0.2569], ["O", 0.816, 0.3406, 0.8089], ["Zr", 0.5188, 0.4055, 0.602], ["O", 0.1381, 0.6963, 0.0304], ["O", 0.3284, 0.1836, 0.7996], ["O", 0.4741, 0.6609, 0.2055], ["Ti", 0.7872, 0.4549, 0.6968], ["O", 0.1272, 0.1689, 0.6217], ["O", 0.5125, 0.3801, 0.9502], ["O", 0.3986, 0.2851, 0.5443], ["Zr", 0.1334, 0.0555, 0.2753], ["Zr", 0.6549, 0.769, 0.2197], ["Zr", 0.7477, 0.1745, 0.8133], ["Ti", 0.5251, 0.983, 0.6124], ["Ti", 0.8677, 0.8784, 0.3812], ["O", 0.5751, 0.2652, 0.7355], ["O", 0.7237, 0.1703, 0.3992], ["O", 0.5701, 0.7543, 0.8621], ["O", 0.1511, 0.5018, 0.8562], ["O", 0.7121, 0.8779, 0.0639], ["O", 0.3445, 0.4784, 0.3311], ["O", 0.91, 0.5431, 0.6447], ["O", 0.5091, 0.5688, 0.4907], ["O", 0.8511, 0.1422, 0.9738], ["Ti", 0.3326, 0.6705, 0.115], ["O", 0.0461, 0.195, 0.3826], ["Zr", 0.7967, 0.4895, 0.1306], ["Zr", 0.8645, 0.9989, 0.0889], ["Ti", 0.2563, 0.9027, 0.5354], ["O", 0.4056, 0.4588, 0.7433], ["O", 0.2331, 0.0382, 0.441], ["O", 0.5817, 0.8308, 0.5958], ["Ti", 0.635, 0.0351, 0.3261], ["Ti", 0.0071, 0.2346, 0.0143], ["O", 0.8695, 0.1238, 0.6811], ["Ti", 0.744, 0.325, 0.4149], ["O", 0.7053, 0.3738, 0.5761], ["O", 0.2321, 0.9584, 0.8926], ["Ti", 0.97, 0.1633, 0.5545], ["O", 0.9289, 0.0109, 0.4956], ["O", 0.8044, 0.0135, 0.2582], ["O", 0.1557, 0.3109, 0.0585], ["O", 0.3612, 0.8235, 0.0557], ["Zr", 0.2444, 0.2351, 0.4822], ["Zr", 0.6485, 0.906, 0.8915], ["O", 0.6414, 0.5317, 0.7306], ["O", 0.2169, 0.7372, 0.8066], ["O", 0.532, 0.9125, 0.2254], ["O", 0.5346, 0.0438, 0.4614], ["O", 0.0802, 0.1867, 0.875], ["Zr", 0.1004, 0.4988, 0.0291], ["O", 0.0134, 0.1176, 0.1401], ["O", 0.8527, 0.7679, 0.2489], ["O", 0.1165, 0.8379, 0.5719], ["Zr", 0.0304, 0.6664, 0.5877], ["Ti", 0.4678, 0.7143, 0.56], ["O", 0.3519, 0.7873, 0.4664], ["O", 0.5655, 0.1295, 0.1991], ["O", 0.8816, 0.7917, 0.5253], ["O", 0.6881, 0.5643, 0.0049], ["O", 0.1939, 0.5825, 0.6165], ["O", 0.7225, 0.3212, 0.1235], ["O", 0.991, 0.8737, 0.0488], ["Zr", 0.9106, 0.9204, 0.6728], ["O", 0.1472, 0.3973, 0.4671], ["Ti", 0.1853, 0.0962, 0.7957], ["Ti", 0.2685, 0.5689, 0.7611], ["O", 0.9401, 0.3871, 0.0262], ["Ti", 0.1876, 0.5445, 0.3541], ["O", 0.2781, 0.5054, 0.0928], ["Ti", 0.4708, 0.2433, 0.8611], ["O", 0.6082, 0.165, 0.9459], ["O", 0.0575, 0.9768, 0.7575], ["O", 0.0493, 0.6284, 0.4067], ["Zr", 0.5484, 0.5557, 0.8876], ["O", 0.9526, 0.5929, 0.1209], ["O", 0.9097, 0.3159, 0.5123], ["Zr", 0.3092, 0.3349, 0.1624], ["O", 0.262, 0.223, 0.2974], ["O", 0.9707, 0.7608, 0.7571], ["O", 0.3965, 0.201, 0.0564], ["O", 0.408, 0.6904, 0.7072], ["O", 0.8579, 0.3997, 0.3045], ["O", 0.691, 0.8641, 0.3762], ["O", 0.363, 0.9497, 0.6644], ["Ti", 0.5142, 0.5063, 0.3065], ["O", 0.2133, 0.6825, 0.2484], ["O", 0.5868, 0.3793, 0.3905], ["Ti", 0.5774, 0.2662, 0.0938], ["O", 0.0353, 0.8997, 0.3007], ["O", 0.8158, 0.9454, 0.8341], ["O", 0.4926, 0.3916, 0.1796], ["Zr", 0.425, 0.0095, 0.1057], ["O", 0.6248, 0.0315, 0.7344], ["O", 0.4778, 0.97, 0.9295], ["Zr", 0.0381, 0.7435, 0.1867], ["O", 0.1037, 0.4453, 0.2498]]}, "structure_after_r2scan": {"lattice_angstrom": [[11.087, -0.072, -0.158], [-0.072, 11.073, 0.299], [-0.158, 0.299, 10.873]], "sites_fractional": [["Ti", 0.0097, 0.3528, 0.3712], ["O", 0.2618, 0.0183, 0.1649], ["Zr", 0.3869, 0.8237, 0.8653], ["O", 0.3882, 0.6369, 0.9457], ["Zr", 0.0961, 0.8263, 0.885], ["O", 0.6811, 0.5812, 0.2483], ["O", 0.8118, 0.3432, 0.8298], ["Zr", 0.5263, 0.4039, 0.5959], ["O", 0.1457, 0.6971, 0.0364], ["O", 0.3048, 0.197, 0.8072], ["O", 0.4779, 0.6662, 0.2116], ["Ti", 0.7881, 0.4538, 0.7065], ["O", 0.1223, 0.1556, 0.6249], ["O", 0.5122, 0.4044, 0.9634], ["O", 0.3935, 0.2941, 0.5425], ["Zr", 0.1371, 0.0633, 0.2702], ["Zr", 0.6574, 0.7695, 0.2205], ["Zr", 0.7175, 0.1922, 0.7951], ["Ti", 0.5309, 0.9766, 0.6064], ["Ti", 0.8668, 0.8782, 0.3805], ["O", 0.548, 0.2694, 0.7346], ["O", 0.7226, 0.1761, 0.3951], ["O", 0.5658, 0.7653, 0.8734], ["O", 0.1523, 0.5089, 0.8652], ["O", 0.7228, 0.8578, 0.0649], ["O", 0.3495, 0.4778, 0.334], ["O", 0.9124, 0.5313, 0.6384], ["O", 0.5074, 0.5766, 0.4882], ["O", 0.7901, 0.0645, 0.9401], ["Ti", 0.3351, 0.6756, 0.113], ["O", 0.045, 0.1938, 0.3784], ["Zr", 0.7983, 0.4959, 0.1257], ["Zr", 0.8682, 0.9844, 0.0923], ["Ti", 0.2588, 0.8986, 0.5397], ["O", 0.4003, 0.4447, 0.7615], ["O", 0.2332, 0.0375, 0.4429], ["O", 0.5855, 0.8273, 0.5929], ["Ti", 0.6348, 0.0359, 0.3154], ["Ti", 0.0217, 0.2506, 0.0164], ["O", 0.8576, 0.1231, 0.6854], ["Ti", 0.7519, 0.3228, 0.428], ["O", 0.7136, 0.3419, 0.6048], ["O", 0.2338, 0.9615, 0.8834], ["Ti", 0.9583, 0.1513, 0.5633], ["O", 0.9164, 0.0043, 0.4974], ["O", 0.7979, 0.0169, 0.2538], ["O", 0.1623, 0.3142, 0.0604], ["O", 0.3578, 0.8314, 0.0551], ["Zr", 0.2413, 0.231, 0.4872], ["Zr", 0.6641, 0.9144, 0.8904], ["O", 0.6389, 0.5262, 0.7195], ["O", 0.2314, 0.7414, 0.8037], ["O", 0.5393, 0.9185, 0.2141], ["O", 0.5358, 0.0403, 0.4523], ["O", 0.0586, 0.1873, 0.8744], ["Zr", 0.1012, 0.5089, 0.0411], ["O", 0.0015, 0.1214, 0.1296], ["O", 0.8581, 0.7746, 0.2496], ["O", 0.1189, 0.8361, 0.5745], ["Zr", 0.0357, 0.6573, 0.5862], ["Ti", 0.4697, 0.7129, 0.5624], ["O", 0.3474, 0.7847, 0.471], ["O", 0.5598, 0.1358, 0.1927], ["O", 0.8912, 0.7764, 0.519], ["O", 0.6984, 0.5691, 0.9881], ["O", 0.2016, 0.5812, 0.6199], ["O", 0.7301, 0.3263, 0.1157], ["O", 0.9965, 0.8687, 0.0452], ["Zr", 0.9092, 0.8939, 0.6688], ["O", 0.1465, 0.3927, 0.4709], ["Ti", 0.1681, 0.1011, 0.7988], ["Ti", 0.2718, 0.5707, 0.7712], ["O", 0.9464, 0.396, 0.031], ["Ti", 0.1939, 0.5404, 0.3587], ["O", 0.2805, 0.5071, 0.0992], ["Ti", 0.4395, 0.2854, 0.8595], ["O", 0.5935, 0.1964, 0.9395], ["O", 0.0353, 0.9732, 0.7743], ["O", 0.0587, 0.6322, 0.4008], ["Zr", 0.5497, 0.5724, 0.8772], ["O", 0.9548, 0.6008, 0.1251], ["O", 0.9146, 0.3089, 0.5146], ["Zr", 0.3226, 0.3407, 0.1682], ["O", 0.2614, 0.2277, 0.3015], ["O", 0.9927, 0.742, 0.7549], ["O", 0.3938, 0.2196, 0.0484], ["O", 0.425, 0.6734, 0.7166], ["O", 0.8567, 0.4021, 0.3089], ["O", 0.6946, 0.8605, 0.3772], ["O", 0.3748, 0.9378, 0.6672], ["Ti", 0.5182, 0.5117, 0.3065], ["O", 0.2214, 0.6804, 0.2515], ["O", 0.5999, 0.3953, 0.4151], ["Ti", 0.5826, 0.2788, 0.0828], ["O", 0.0356, 0.9089, 0.2945], ["O", 0.7818, 0.8568, 0.779], ["O", 0.5027, 0.391, 0.1961], ["Zr", 0.4267, 0.0206, 0.0943], ["O", 0.6249, 0.0381, 0.728], ["O", 0.4884, 0.9766, 0.9294], ["Zr", 0.0432, 0.7442, 0.1969], ["O", 0.1056, 0.4481, 0.2505]]}, "run_times": ["r²SCAN and HSE06 on the channel's crystal in our DFT code (8 atoms): 322 s on 16 vCPUs (Intel Xeon).", "melt, quench and vibrations of the glass with PET-MAD, 6 runs (102 atoms): 2,194 to 2,391 s each on 4 vCPUs (AMD EPYC).", "r²SCAN relaxation of the glass in our DFT code, 6 runs (102 atoms): 197 to 499 s each on 16 vCPUs (AMD EPYC, Intel Xeon).", "levels of the glass in our DFT code, once with HSE06 and twice with dielectric-dependent PBE0, 6 runs (102 atoms): 235 to 351 s each on 16 vCPUs (AMD EPYC, Intel Xeon).", "melt and quench of the insulator on the channel with PET-MAD, 10 runs (238 atoms): 1,119 to 3,636 s each on 16 vCPUs (AMD EPYC).", "r²SCAN relaxation of the stack in our DFT code, 10 runs (238 atoms): 207 to 427 s each on 16 vCPUs (AMD EPYC, Intel Xeon)."]}